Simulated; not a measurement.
{"formula": "Cu2ZnSiTe4", "space_group": "I-42m", "property": "doping limits", "method": {"name": "r²SCAN+rVV10 supercells of the charged native defects, at one k-point, corrected for their size, and set against HSE06's band edges, with the energies of some that come near setting a limit from a larger supercell of 128 atoms", "program": "VASP 6.6.1, with our DFT code for the band edges and the permittivity, and pydefect 0.10.1 for the correction", "known_error": "Where two crystals' limits differed by 0.75 eV or more, the one with the lower value had reached the higher measured carrier density in 26 of 26 p-type pairs, mostly against three oxides, and 36 of 47 n-type ones, and in wide gaps the limits can be too hopeful by 0.7 eV or more."}, "notes": ["A limit is the Fermi level at which the first of these native defects costs nothing, and says nothing of whether a dopant dissolves or is shallow.", "The remaining notes are on the crystal's structure and ground state.", "r²SCAN+rVV10 puts Cu's and Ag's filled d levels too high, so such a compound's gap is typically 0.6 to 1.1 eV too narrow, and can close.", "With spin–orbit coupling a gap in r²SCAN+rVV10 is usually too narrow, so it needn't be nearer the real one than the gap without."], "caution": "Some of these results are doubtful; see the notes after them.", "structure": {"cell": {"a": 5.947, "c": 11.842}, "sites": [["Cu", "4d", 0, 0.5, 0.25], ["Zn", "2a", 0, 0, 0], ["Si", "2b", 0, 0, 0.5], ["Te", "8i", 0.2422, 0.2422, 0.3703]], "relaxed_in": "r²SCAN+rVV10", "starting_structure": "a calculated one from the Materials Project"}, "values": {"host_band_gap_eV": 1.03, "p_type_limit_above_valence_band_eV": -0.13, "n_type_limit_below_conduction_band_eV": 0.7, "growth_for_these_limits": "the only one that competing phases leave"}, "ground_state": {"method": "r²SCAN+rVV10", "program": "our DFT code", "energy_above_hull_meV_per_atom": 11, "magnetic_order": "none"}, "notes_on_the_results": {"notes": ["The limits are from vacancies of Cu, Zn, Si and Te; the vacancy of a whole SiTe₄ ion; interstitial Cu, Zn, Si and Te; the antisites Te on Cu, Te on Zn, Te on Si, Cu on Te, Zn on Te, Zn on Cu, Si on Cu, Si on Zn, Cu on Zn, Cu on Si, Zn on Si and Si on Te. Net charges are in brackets, with any spin. With its electrons paired, each is taken at its usual charges, or, if it has none, at growing charges of both signs, up to one that is too great for it, and beyond 4 only as far as its ions' full charges lead. Unpaired electrons are tried where one of those states has a level for them. A listed state needn't be the defect's stable one anywhere in the gap, and at a high charge may include carriers that the host traps beside it. No molecular ion was calculated as an interstitial. The supercell has 48 atoms, and its images lie 11.1 Å apart. There, at one mean-value k-point, away from Γ, VASP relaxed 89 defect structures with PBEsol, and then, with r²SCAN+rVV10, each defect's best at each charge that it held. A relaxation stops, often at its first step in the second functional, once it is predicted to gain under 4 meV more in the first or 8 meV in the second, and that gain is counted. One that runs out of steps may have up to 50 meV left. The size correction (after Kumagai and Oba) uses a static permittivity of 12.6 to 12.7 by axis.", "Aligned by the mean electrostatic potential, HSE06's valence-band top lies 0.42 eV below r²SCAN+rVV10's, and its conduction-band bottom 0.11 eV above r²SCAN+rVV10's, whose gap is 0.50 eV with the supercell's settings. These values leave out spin–orbit coupling, which narrows the ground state's gap by 0.17 eV. The chemical potentials are bounded by the crystal's competing phases, calculated in our DFT code with r²SCAN+rVV10 at 0 K. Any lower form of its own formula is ignored. These energies put the crystal 11 meV per atom above its competing phases of other formulas, which is within the functional's error, so it is taken as level with them, which narrows the chemical potentials' range or fixes them.", "With r²SCAN+rVV10, VASP also relaxed the defects that come within 0.2 eV of setting a limit in a larger supercell, of 128 atoms whose images lie 16.8 Å apart, and corrected them likewise. That changed their energies by +0.01 eV for Zn on Cu (+), −0.01 eV for Cu on Zn (−) and 0.00 eV for the Cu vacancy (−). The results include those changes, while the structures and the other defects' energies are the first cell's. The first cell alone gave a p-type limit of −0.12 eV and an n-type limit of 0.69 eV. In our tests, doubling the cell once more moved such defects' pinning levels by 0.03 eV on average, either way, and by 0.16 at most.", "p-type limit: −0.13 eV, counted from the valence-band top into the gap, and so inside the band. Only with the Fermi level there would Zn on Cu (+) cost nothing. By HSE06's edges that is too near the edge to tell whether p-type doping is hindered. This is with chemical potentials, counted from the elements at 0 K, of −0.10 eV for Cu, −0.92 eV for Zn, −0.02 eV for Si and −0.15 eV for Te, in equilibrium with solid Cu₄Si from our own calculations, solid Si₂Te₃ from our own calculations, solid ZnTe from the Materials Project and solid Cu₃SiTe₄ from Alexandria. The limit depends on how stable solid Cu₃SiTe₄ really is, for which only a predicted structure was used.", "In that growth, with the Fermi level at the valence-band top, the formation energies, in the order in which the donors would pin it, are 0.13 eV for Zn on Cu (+), 0.86 eV for Si on Zn (2+), 1.68 eV for Si on Cu (3+), 0.81 eV for interstitial Cu (+), 1.63 eV for interstitial Zn (2+), 1.80 eV for Te on Zn (2+), 1.84 eV for Si on Cu (2+, spin 1/2), 1.84 eV for interstitial Si (2+), 3.00 eV for Te on Cu (3+), 1.09 eV for Si on Zn (+, spin 1/2), 2.03 eV for interstitial Zn (+, spin 1/2), 2.15 eV for interstitial Si (+, spin 1/2), 2.30 eV for Te on Cu (+) and 3.33 eV for Cu on Te (+). Where a defect costs more at a greater charge, by these energies it never takes that charge with the Fermi level in the gap. For the SiTe₄ vacancy (4+) there is only a rough estimate from PBEsol, by which it would pin the Fermi level later. Zn on Cu (+) has 4 Te at 2.63 Å, where Cu had 4 Te at 2.54 Å.", "n-type limit: 0.70 eV, counted from the conduction-band bottom into the gap. With the Fermi level there, Cu on Zn (−) costs nothing. This is in the same growth. The limit depends on how stable solid Cu₄Si and solid Si₂Te₃ really are, for which only a predicted structure was used.", "In that growth, with the Fermi level at the conduction-band bottom, the formation energies, in the order in which the acceptors would pin it, are −0.70 eV for Cu on Zn (−), −0.58 eV for the Cu vacancy (−), −0.76 eV for the Zn vacancy (2−), −0.50 eV for Zn on Si (2−), −0.21 eV for Cu on Si (2−, spin 1/2), 0.04 eV for Cu on Si (3−), 0.17 eV for Zn on Si (−, spin 1/2), 1.20 eV for the Si vacancy (4−), 1.13 eV for the Si vacancy (3−, spin 1/2), 1.31 eV for Si on Te (2−), 1.42 eV for the Si vacancy (2−), 1.81 eV for the Te vacancy (2−), 2.88 eV for Cu on Te (3−), 4.83 eV for Zn on Te (4−), 2.47 eV for interstitial Te (2−), 3.84 eV for Zn on Te (3−, spin 1/2), 2.60 eV for Cu on Te (2−, spin 1/2), 1.64 eV for Si on Te (−, spin 1/2), 3.35 eV for Zn on Te (2−), 2.01 eV for the Te vacancy (−, spin 1/2), 2.06 eV for the Si vacancy (−, spin 1/2), 2.32 eV for Cu on Te (−), 2.60 eV for interstitial Te (−, spin 1/2) and 2.86 eV for Zn on Te (−, spin 1/2). Where a defect costs more at a greater charge, by these energies it never takes that charge with the Fermi level in the gap. Cu on Zn (−) has 4 Te at 2.58 Å, where Zn had 4 Te at 2.66 Å.", "The Te vacancy (2+), the Te vacancy (+), interstitial Si (4+), interstitial Si (3+), Te on Cu (2+), Te on Zn (4+), Te on Zn (+), Te on Zn (3+), Te on Si (2+), Te on Si (+), Cu on Te (3+), Cu on Te (2+), Zn on Te (2+) and Zn on Te (+) are left out, since each doesn't hold that charge here, and takes electrons from the valence band or from distant atoms. Whether a defect holds a charge was tested only in PBEsol or r²SCAN, so a state that is left out might be held with the Fermi level between r²SCAN's band edge and HSE06's. The p-type limit lies beyond r²SCAN's own band edge, so such a state could pin the Fermi level sooner. A hole or an electron in a wide orbital that is made of a band's own states is taken to move with that band's edge from r²SCAN to HSE06. The formation energies above include that change, which is 0.84 eV for Cu on Te (+), 0.84 eV for the Si vacancy (2−), 0.42 eV for the Si vacancy (3−, spin 1/2), 1.26 eV for the Si vacancy (−, spin 1/2), 0.23 eV for Zn on Te (2−), 0.23 eV for Zn on Te (4−), 0.11 eV for Zn on Te (3−, spin 1/2), 0.42 eV for Zn on Si (−, spin 1/2) and 0.42 eV for Si on Te (−, spin 1/2)."]}, "run_times": {"this_property": ["Our DFT code, r²SCAN single point, 2 runs (8 atoms): 11 s (200 k-points) and 14 s (75 k-points) on 4 vCPUs (Intel Xeon).", "Our DFT code, r²SCAN single point with band energies, 3 runs (8 atoms): from 9 s (5×5×5 k-mesh, bands at 4 k-points) to 24 s (147 k-points, bands at 70 k-points) on 4 vCPUs (Intel Xeon 6975P-C), summing to 44 s.", "Our DFT code, HSE06 single point with band energies (8 atoms, 75 k-points, bands at 3 k-points): 61 s on 16 vCPUs (AMD EPYC).", "Our DFT code, r²SCAN DFPT Γ-point phonons, permittivity and Born charges with their ground state (8 atoms, 200 k-points, further k-points of its own for the field's response): 5.5 min on 4 vCPUs (Intel Xeon Platinum 8488C).", "pydefect, finite-size charge corrections, 131 runs: 2 to 4 s each on 4 vCPUs (Intel Xeon), summing to 4.5 min.", "Its runs, timed or not, include those on the perfect crystal, and any on an element, but not those behind its hull of competing phases."]}}